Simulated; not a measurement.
{"formula": "ScN", "space_group": "Fm-3m", "property": "point defect", "of": {"defect": "S on N's site"}, "method": {"name": "r²SCAN supercell at one k-point, searched from several starting structures in PBEsol, relaxed in VASP, given its energies by single points in our DFT code, corrected for its size, and set against HSE06's band edges, with VASP's changes of energy in a larger supercell of 128 atoms", "program": "VASP 6.6.1 for the supercells' structures, with our DFT code for their energies, our DFT code for the band edges and the permittivity, and pydefect 0.10.1 for the correction", "known_error": "Twenty donors' levels were 0.15 eV from measured ones on average, but the seven deeper than 0.1 eV were 0.4 off and the worst 1.4; formation energies were 0.5 eV off for Schottky and Frenkel pairs, nearly all in halides, and a like calculation of neutral oxygen vacancies was 0.8 eV off; those tests had no larger supercell. All those tests but the oxygen vacancies' had VASP's energies for the supercells, and not our DFT code's. The cells weren't relaxed again in our DFT code, which would usually change the energies only slightly."}, "notes": ["Charges from +1 to −1 were calculated, in a supercell of 54 atoms whose images lie 9.5 Å apart. There, at one mean-value k-point, away from Γ, VASP relaxed seven defect structures with PBEsol, and then, with r²SCAN, the best at each charge that the defect held. A relaxation stops, often at its first step in the second functional, once it is predicted to gain under 4 meV more in the first or 8 meV in the second, and that gain is counted. One that runs out of steps may have up to 50 meV left. The size correction (after Kumagai and Oba) uses a static permittivity of 50.", "N₂ is taken as no richer than at 1000 K and 1 bar, and all else is at 0 K.", "Only the nearest neighbours are listed, so longer bonds may be left out."], "caution": "Some of these results are doubtful; see the notes after them.", "values": {"host_band_gap_eV": 0.92, "stable_charges": [1, 0], "further_charges_may_be_stable": true, "transition_levels": [{"charges": "+1/0", "above_valence_band_eV": 0.92, "below_conduction_band_eV": 0.0, "kind": "shallow donor"}], "formation_energy_with_fermi_level_at_valence_band_top_eV": {"+1": 0.06, "0": 0.97}, "formation_energy_with_fermi_level_in_mid_gap_eV": 0.52, "growth_for_these_energies": {"favours_the_defect": "most", "chemical_potentials_from_elements_at_0_K_eV": {"S": -4.03, "N": -4.14}, "in_equilibrium_with": ["solid ScS (structure by analogy)"]}}, "structure": {"cell": {"a": 4.498}, "sites": [["Sc", "4a", 0, 0, 0], ["N", "4b", 0.5, 0.5, 0.5]], "relaxed_in": "r²SCAN", "starting_structure": "a measured one from the Crystallography Open Database"}, "ground_state": {"method": "r²SCAN", "program": "our DFT code", "energy_above_hull_meV_per_atom": 0, "magnetic_order": "none"}, "notes_on_the_results": {"notes": ["Aligned by the mean electrostatic potential, HSE06's valence-band top lies 0.38 eV below r²SCAN's, and its conduction-band bottom 0.22 eV above r²SCAN's, whose gap is 0.32 eV with the supercell's settings. Unless it is said below, a deep level stays put while those edges move, so its depth changes by that edge's shift.", "The formation energies and levels are from single points in our DFT code with r²SCAN, at the same k-point, on the structures that VASP relaxed: the perfect cell's and the defect's at a charge of +1. The elements' energies are our DFT code's too, as the chemical potentials are. The structures, the spins, the orbitals that decide which states count, the band masses and the changes in the larger supercell are VASP's. So are r²SCAN's own gap and band edges above.", "With r²SCAN, VASP also relaxed the states that are stable or nearly so in a larger supercell, of 128 atoms whose images lie 12.7 Å apart, and corrected them likewise. That changed their energies by −0.12 eV at +1. The results include those changes, while the structures and any other state's energy are the first cell's. Counting from the valence-band top, the first cell alone gave (+1/0) shallow, under 0.01 eV from the conduction-band bottom by a hydrogen-like model. A still larger cell might move the formation energy by up to as much again, either way.", "The level (+1/0) is shallow: no deeper state of its electron was found by a search that began in PBEsol, and a hydrogen-like model with a calculated band mass of 0.25 free-electron masses binds it by under 0.01 eV.", "At a charge of +1, it has 6 Sc at 2.40 Å, where N had 6 Sc at 2.25 Å.", "At a charge of −1 the extra electrons spread widely from each of the search's usual starting structures that settled in PBEsol, whose conduction band lies too low. So three distorted starting structures were relaxed again at a k-point where that band lies 0.48 eV higher. None gave a settled structure with those electrons localised in the gap. A DX centre isn't ruled out.", "The remaining notes are on the crystal's structure and ground state.", "In r²SCAN, a gap as narrow as this crystal's is often half the real one, or less."]}, "run_times": {"this_property": ["Our DFT code, r²SCAN single point, 3 runs: from 4 s (2 atoms, 7×7×7 k-mesh) to 12 s (54 atoms, 1 k-point, charged cell) on 4 vCPUs, summing to 21 s.", "Our DFT code, HSE06 single point with band energies (2 atoms, 9×9×9 k-mesh, bands at 1 k-point): 7 s on 16 vCPUs (AMD EPYC).", "Our DFT code, r²SCAN single point with band energies (2 atoms, 9×9×9 k-mesh, bands at 4 k-points): 3 s on 4 vCPUs (AMD EPYC).", "Our DFT code, r²SCAN DFPT Γ-point phonons, permittivity and Born charges with their ground state (2 atoms, 10×10×10 k-mesh, 14×14×14 k-mesh for the density and further k-points of its own for the field's response): 13 s on 4 vCPUs (AMD EPYC).", "pydefect, finite-size charge corrections, 7 runs: 2 to 3 s each on 4 vCPUs (AMD EPYC), summing to 16 s.", "Its runs, timed or not, include those on the perfect crystal, and any on an element, but not those behind its hull of competing phases."]}}